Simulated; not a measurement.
{"formula": "Ni2CrTi3(PO4)6", "space_group": "R3", "property": "relaxed structure and formation energy", "method": {"name": "r²SCAN+U (U = 2.4 eV on Ni, 1 eV on Cr and 1.4 eV on Ti)", "program": "dft", "known_error": "On oxides and halides with a U in our tests, it missed measured formation enthalpies by 0.03 eV per atom and volumes by 1% on average. Its competing phases and elements may have used any of our builds. Put on one zero, their energies agreed within 0.13 meV per atom in nine of ten, but about one magnetic run in fifty ended in another state."}, "notes": ["A learned potential took the relaxation's first steps, and DFT finished it. No distortion of lower symmetry was looked for, except any that an order of spins or orbitals brings, so the crystal may be unstable against one.", "The hull is built from a list of measured and predicted phases of these elements, in the same method. Most of those were relaxed by a learned potential and then loosely by DFT, which in a few left the potential's cell as it was.", "The energies of the metals with a U, and of O₂, F₂ and Cl₂, each have a shift that is fitted to measured formation enthalpies.", "A label such as Ni1 counts that element's sites, in the structure's order.", "The formation energy is relative to Ni's fitted energy, Cr's fitted energy, Ti's fitted energy, black P (measured enthalpies usually start from red P or else from white P, which lies higher) and O₂'s fitted energy.", "Our list of phases has no other structure of this formula, so none was compared.", "The relaxed crystal is itself among the listed phases, one from the Materials Project.", "In our tests on oxides, the gap in r²SCAN with a U missed measured ones by 0.5 eV on average, and was about as often too wide as too narrow.", "r²SCAN+U can choose the wrong magnetic order, or give one to a crystal that really has none."], "caution": "Some of these results are doubtful; see the notes after them.", "values": {"formation_energy_eV_per_atom": -2.572, "energy_above_hull_meV_per_atom": 16, "band_gap_eV": 0.65, "gap_is_direct": true, "least_direct_gap_eV": 0.65, "density_g_per_cm3": 3.41, "volume_Å3_per_atom": 11.96, "magnetic_order": "ferrimagnetic", "kind_of_order_is_decided_in_this_method": false, "net_moment_μB_per_formula_unit": 2.0, "dimensions_of_bonding": 3, "is_polar": true, "nearest_neighbours_Å": {"P–O": 1.5, "Ti–O": 1.86, "Cr–O": 1.93, "Ni–O": 2.11}, "neighbours": {"Ni1 and Ni2": "6 O at 2.11 to 2.15 Å", "Cr": "6 O (3 at 1.93 and 3 at 2.01 Å) [CrO₆ octahedron, angles 80 to 97°]", "Ti1 and Ti3": "6 O at 1.86 to 2.03 Å [TiO₆ octahedron, angles 77 to 98°]", "Ti2": "6 O (3 at 1.96 and 3 at 2.07 Å) [TiO₆ octahedron, angles 80 to 100°]", "P1 and P2": "4 O at 1.50 to 1.55 Å", "O1, O2 and O6": "1 P at 1.50 to 1.54 Å and 1 Ti at 1.86 to 1.96 Å (P–O–Ti 151 to 156°)", "O3, O4 and O7": "1 P at 1.54 to 1.55 Å, 1 Ti at 2.03 to 2.07 Å and 1 Ni at 2.13 to 2.15 Å", "O5": "1 P at 1.50 Å and 1 Cr at 1.93 Å (P–O–Cr 153°)", "O8": "1 P at 1.54 Å, 1 Cr at 2.01 Å and 1 Ni at 2.11 Å"}, "shortest_distances_of_other_pairs_Å": {"Ni–Cr": 2.85, "Ni–Ti": 2.87}, "lowest_mixture_of_other_formulas": [{"formula": "TiP2O7", "space_group": "P2_1/c", "share_of_atoms": 0.417, "formation_energy_eV_per_atom": -2.761, "structure_is_by_analogy": true}, {"formula": "NiTi2O2(PO4)2", "space_group": "P2_1/c", "share_of_atoms": 0.312, "formation_energy_eV_per_atom": -2.706, "structure_is_from": "the Materials Project"}, {"formula": "CrPO4", "space_group": "Imma", "share_of_atoms": 0.167, "formation_energy_eV_per_atom": -2.47, "structure_is_from": "the Materials Project"}, {"formula": "Ni3(PO4)2", "space_group": "P2_1/c", "share_of_atoms": 0.09, "formation_energy_eV_per_atom": -1.996, "structure_is_from": "the Materials Project"}, {"formula": "Ni", "share_of_atoms": 0.014}], "energy_above_that_mixture_meV_per_atom": 16}, "structure": {"cell": {"a": 8.557, "c": 20.362}, "sites": [["Ni", "3a", 0, 0, -0.0002], ["Ni", "3a", 0, 0, 0.4987], ["Cr", "3a", 0, 0, 0.6388], ["Ti", "3a", 0, 0, 0.1448], ["Ti", "3a", 0, 0, 0.3579], ["Ti", "3a", 0, 0, 0.8545], ["P", "9b", 0.0037, 0.2946, 0.7476], ["P", "9b", 0.001, 0.7022, 0.2508], ["O", "9b", 0.0056, 0.8001, 0.3127], ["O", "9b", 0.0184, 0.1967, 0.8088], ["O", "9b", 0.0114, 0.8338, 0.9231], ["O", "9b", 0.0218, 0.1901, 0.4261], ["O", "9b", 0.1364, 0.4717, 0.3528], ["O", "9b", 0.1481, 0.677, 0.857], ["O", "9b", 0.1698, 0.4878, 0.7424], ["O", "9b", 0.1688, 0.6837, 0.2393]], "relaxed_in": "r²SCAN+U (U = 2.4 eV on Ni, 1 eV on Cr and 1.4 eV on Ti)", "before_relaxation": {"source": "a calculated one from the Materials Project", "space_group": "R3", "cell": {"a": 8.611, "c": 20.699}, "sites": [["Ni", "3a", 0, 0, 0], ["Ni", "3a", 0, 0, 0.4988], ["Cr", "3a", 0, 0, 0.6399], ["Ti", "3a", 0, 0, 0.1433], ["Ti", "3a", 0, 0, 0.3558], ["Ti", "3a", 0, 0, 0.8548], ["P", "9b", 0.0005, 0.2932, 0.7477], ["P", "9b", 0.0006, 0.7048, 0.2494], ["O", "9b", 0.0053, 0.8095, 0.3102], ["O", "9b", 0.0058, 0.1935, 0.8095], ["O", "9b", 0.019, 0.8365, 0.9235], ["O", "9b", 0.0198, 0.1841, 0.4238], ["O", "9b", 0.1379, 0.4694, 0.3536], ["O", "9b", 0.144, 0.6737, 0.8553], ["O", "9b", 0.1684, 0.4853, 0.7424], ["O", "9b", 0.1689, 0.6852, 0.2404]]}}, "notes_on_the_results": {"notes": ["The lowest orders that were compared lie within 1 meV per magnetic atom of each other, so in this method the crystal would order only below about 10 K, if at all, unless other pairs of spins couple more strongly.", "Through its 6 O, Ni1 shares faces with 2 Ti, and corners with 6 P. Through its 6 O, Ni2 shares faces with 1 Cr and 1 Ti, and corners with 6 P. Through its 6 O, Cr shares a face with 1 Ni, and corners with 6 P. Through its 6 O, each Ti shares a face with 1 Ni, and corners with 6 P. Through its 4 O, each P shares corners with 2 Ni, 1 Cr and 3 Ti.", "The lowest calculated mixture of competing phases rests on the fitted energy of Ni, with which that metal's compounds are usually off by 0.1 eV for each of its atoms, and seldom by over 0.3. Alloys and other metal-rich compounds of Ni are left out in r²SCAN+U, and one of them might lower the mixture.", "The magnetic order is undecided, since the lowest states are too close to rank with confidence.", "The gap depends on the order: in r²SCAN+U and on the same k-points, another state, with opposed spins and no net moment, has a gap that is 0.05 eV wider.", "Occupations of the d shells' natural orbitals, out of 1 for each spin, with U = 1 eV on Cr and 2.4 eV on Ni and 1.4 eV on Ti: Ni1, majority 1.00 × 5 and minority 1.00 × 2, 0.99, 0.11 × 2; Ni2, majority 1.00 × 5 and minority 1.00 × 2, 0.99, 0.10 × 2; Cr, majority 0.98, 0.97 × 2, 0.27 × 2 and minority 0.22 × 2, 0.09 × 2, 0.07; Ti1, majority 0.27 × 2, 0.22, 0.17 × 2 and minority 0.26 × 2, 0.17 × 2, 0.13. Other sites are left out.", "The electrons with a U may settle in several states, and this is the lowest that a search found in this cell.", "The band gap is direct, at the zone-boundary point k = (0, 0, 1.5). Both edges of the gap belong to the majority spin. Here k is in the reciprocal axes of the conventional cell."]}, "run_times": {"relaxation_and_ground_state": ["The learned potential PET-OMat, first guess at the structure, which DFT may not use (36 atoms): 21 s on 4 vCPUs (AMD EPYC).", "r²SCAN+U single point, 39 runs (spin-polarised): from 18 s (36 atoms, 50 k-points, light settings) to 2.3 min (72 atoms, 32 k-points, light settings) on 16 vCPUs (AMD EPYC), summing to 44 min.", "r²SCAN+U single point, 2 runs (36 atoms, 16 k-points, spin-polarised, light settings): 32 to 34 s each on 4 vCPUs (AMD EPYC).", "r²SCAN+U search for the lowest filling of the orbitals, 2 runs (36 atoms, 9 k-points, spin-polarised, light settings): 53 s to 5.6 min each on 4 vCPUs (AMD EPYC).", "r²SCAN+U relaxation (36 atoms, 50 k-points, spin-polarised, 15 steps): 1.9 min on 16 vCPUs (Intel Xeon).", "r²SCAN+U single point (36 atoms, 50 k-points, light settings): 36 s on 16 vCPUs (AMD EPYC).", "r²SCAN+U single point with band energies, 2 runs (36 atoms, 98 k-points, spin-polarised): 52 s (bands at 24 k-points) and 82 s (bands at 71 k-points) on 16 vCPUs (AMD EPYC).", "Together these used 13 vCPU-hours."]}}